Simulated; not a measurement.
{"formula": "CuGaSnS4", "space_group": "I-4", "property": "large polarons", "method": {"name": "r²SCAN, by Fröhlich's model and Feynman's solution of it, from the band masses, the Born charges and the vibrations at Γ", "program": "dft", "known_error": "In our tests on six simple semiconductors and halides, the electrons' coupling lay within 20% of the value that follows from measurements in five (listed by Devreese, arXiv:cond-mat/0004497) and was half of it in CuCl (whose measured phonon we took from memory), and holes, edges of d or f bands and compounds of Pb, Bi or Po weren't tested."}, "notes": ["Spin–orbit coupling is left out. Where an edge is made of the levels of Sn, other than s levels, it can change that carrier's mass severalfold, and the other values change with the mass.", "Masses are in electron masses, at the polar phonons' energy from each band edge, and α is the Fröhlich coupling. The model leaves out short-range forces, which can trap a carrier whatever its α.", "The remaining notes are on the crystal's structure and ground state.", "r²SCAN puts Cu's and Ag's filled d levels too high, so such a compound's gap is typically 0.6 to 1.1 eV too narrow, and can close."], "caution": "Some of these results are doubtful; see the notes after them.", "values": {"electron_frohlich_coupling": 0.379, "electron_polaron_binding_meV": 13, "electron_polaron_mass_m_e": 0.26, "hole_frohlich_coupling": 0.813, "hole_polaron_binding_meV": 28, "hole_polaron_mass_m_e": 1.3, "mean_longitudinal_polar_phonon_meV": 34}, "structure": {"cell": {"a": 5.425, "c": 10.465}, "sites": [["Cu", "2a", 0, 0, 0], ["Ga", "2c", 0, 0.5, 0.25], ["Sn", "2b", 0, 0, 0.5], ["S", "8g", 0.2387, 0.2416, 0.8676]], "relaxed_in": "r²SCAN", "starting_structure": "a calculated one, made by putting other elements into a structure from the Materials Project or the Crystallography Open Database and relaxing it with the learned potential PET-OMat"}, "ground_state": {"method": "r²SCAN", "program": "dft", "energy_above_hull_meV_per_atom": 32, "magnetic_order": "none"}, "notes_on_the_results": {"notes": ["ε∞ is 7.21 and ε₀ is 9.94, and 1/ε∞ − 1/ε₀, as a mean over directions, is 0.0381. The longitudinal polar modes that screen most lie between 14 and 46 meV. One mean stands for them only roughly.", "Electrons, at Γ: the conductivity mass is 0.24, and α uses ⟨√m⟩² = 0.23. Summed over the polar modes, α is 0.38, and with a mean phonon of 34 meV the length √(ħ/2mω) is 21.9 Å. The polaron is bound by 13.0 meV, and its mass is 0.26.", "Holes, at Γ: the conductivity mass is 1.1, and α uses ⟨√m⟩² = 1.1, over 2 bands. Summed over the polar modes, α is 0.81, and with a mean phonon of 34 meV the length √(ħ/2mω) is 10.2 Å. The polaron is bound by 28.0 meV, and its mass is 1.3. With the band's anisotropy, the coupling adds to the polaron's mass, to first order, as α = 1.02 would in a round band. By direction and band, the masses run from about 0.22 to 7.7 or more, so one mass stands for them only roughly. The band is no ellipsoid, and by a rough estimate its warping could change the polaron's mass by a tenth to a fifth.", "Each band within 0.12 eV of an edge is calculated out to 0.4 Å⁻¹ from it, and interpolated smoothly between the calculated directions. The conductivity mass is from the carriers' mean squared speed in those bands, by Boltzmann's weights. Their kT is set to two fifths of the phonons' energy, so that a parabolic band's current would be carried at that energy.", "For the coupling and the range of masses, a band is taken as a parabola in each direction, which understates α and the polaron's mass where it flattens further out. Where it doesn't reach the phonons' energy, the parabola is fitted where it comes nearest to that, and is rough. In the coupling, a split-off band counts by its Boltzmann factor at 300 K, or is left out if it's over 0.04 eV away and flat in some direction. A polaron's mass is the conductivity mass times the factor that Feynman's whole solution gives for the ellipsoid that best fits its band.", "With so narrow a calculated gap, ε∞ and a light band's mass can be far off, and the polarons' values with them."]}, "run_times": {"this_property": ["r²SCAN DFPT Γ-point phonons, permittivity and Born charges with their ground state (7 atoms, 128 k-points, further k-points of its own for the field's response): 60 s on 4 vCPUs (AMD EPYC).", "r²SCAN single point with band energies (7 atoms, 75 k-points, bands at 49 k-points): 11 s on 4 vCPUs (AMD EPYC).", "r²SCAN single point with band energies (7 atoms, 75 k-points, bands at 169 k-points): 30 s on 4 vCPUs (Intel Xeon).", "Together these used 6.7 vCPU-minutes."]}}